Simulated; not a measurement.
{"formula": "MnAlW2O8", "space_group": "Pc", "property": "dielectric response", "method": {"name": "r²SCAN+U (U = 1.7 eV on Mn and 3 eV on W) finite displacements for the vibrations and the Born charges, by forces and Berry phases, and HSE06 perturbation theory for the electronic permittivity, at 0 K, in its magnetic order", "program": "dft", "known_error": "In our tests of this method on magnetic insulators in which HSE06 gave a value, most of them with a U, the electronic permittivity was typically 5% from the measured one (12 crystals, whose mean errors reached 10%), and the static one typically 7% (15, many measured at room temperature, whose mean errors reached 21%), but no tested crystal had a moment on a 4d or 5d metal."}, "notes": ["Perturbation theory here doesn't take r²SCAN with spin, so the electronic permittivity is HSE06's, on the same structure.", "The indices and the reflectance, at normal incidence, hold well below the gap and above the vibrations, and the polarisability is by Clausius and Mossotti's relation. A single permittivity is a mean over directions, and the single index and the reflectance follow from the mean electronic permittivity. The principal indices are listed lowest first, and the birefringence is their spread.", "Tensors have x along a and y in the plane of a and b, and a Born tensor is that of the atom at its site's listed position, with a row for each direction of the field. An element's sites are numbered in the structure's order.", "The listed frequencies are harmonic, at Γ and transverse, with each degenerate set given once. Stability away from Γ wasn't calculated.", "The static permittivity is for a cell that keeps its shape, so it leaves out any part from a piezoelectric strain.", "The values leave out spin–orbit coupling.", "The remaining notes are on the crystal's structure and ground state.", "The gap in r²SCAN+U may be too narrow, but a U on Mo or W can also open a gap in a crystal that is really a metal.", "The magnetic orders were compared without spin–orbit coupling, which is strong on W, and can change which is lowest.", "r²SCAN+U can choose the wrong magnetic order, or give one to a crystal that really has none."], "caution": "The crystal's structure or ground state is in some doubt; see the notes after the results.", "values": {"static_permittivity": 18.5, "electronic_permittivity": 5.21, "ionic_permittivity": 13.3, "refractive_index": 2.28, "principal_refractive_indices": [2.209, 2.257, 2.377], "birefringence": 0.168, "reflectance_below_the_gap": 0.153, "electronic_polarisability_Å3_per_formula_unit": 17.9, "static_permittivity_tensor": [[20.9, 0, -2.3], [0, 17.0, 0], [-2.3, 0, 17.7]], "electronic_permittivity_tensor": [[5.6, 0, -0.18], [0, 5.09, 0], [-0.18, 0, 4.93]], "born_charges_e": [{"site": "Mn", "mean": 2.69, "tensor": [[2.43, 0.07, 0.01], [-0.14, 2.69, -0.16], [0.11, -0.11, 2.93]]}, {"site": "Al", "mean": 3.99, "tensor": [[3.52, -0.02, -0.17], [0.07, 3.88, -0.12], [-0.16, 0.01, 4.57]]}, {"site": "W1", "mean": 5.39, "tensor": [[6.4, 0.28, -0.85], [0.26, 5.19, -0.19], [-0.7, -0.18, 4.59]]}, {"site": "W2", "mean": 6.83, "tensor": [[7.99, -0.48, -0.31], [-0.02, 6.63, 0.18], [-0.37, 0.45, 5.86]]}, {"site": "O1", "mean": -2.42, "tensor": [[-3.29, -0.76, -0.58], [-0.58, -2.09, 0.44], [-0.62, 0.39, -1.87]]}, {"site": "O2", "mean": -2.25, "tensor": [[-1.65, -0.61, 0.89], [-0.39, -2.55, 1.26], [0.7, 1.24, -2.54]]}, {"site": "O3", "mean": -2.28, "tensor": [[-1.98, 0.39, 0.96], [0.67, -2.29, -1.11], [0.8, -1.12, -2.57]]}, {"site": "O4", "mean": -2.43, "tensor": [[-3.38, 0.88, -0.81], [0.72, -1.99, -0.3], [-0.9, -0.38, -1.92]]}, {"site": "O5", "mean": -2.51, "tensor": [[-3.03, -1.05, -0.33], [-0.8, -2.61, 0.8], [-0.24, 0.91, -1.9]]}, {"site": "O6", "mean": -2.27, "tensor": [[-1.93, -0.29, 0.82], [-0.9, -2.28, 1.4], [1.0, 1.01, -2.59]]}, {"site": "O7", "mean": -2.39, "tensor": [[-1.99, 0.64, 0.93], [0.58, -2.68, -1.33], [0.77, -1.31, -2.51]]}, {"site": "O8", "mean": -2.35, "tensor": [[-3.09, 0.66, -0.55], [0.43, -1.9, -0.36], [-0.4, -0.52, -2.05]]}], "infrared_active_frequencies_cm-1": [97, 101, 105, 114, 145, 150, 155, 172, 178, 184, 188, 202, 215, 221, 223, 234, 236, 255, 258, 275, 275, 283, 283, 293, 294, 298, 305, 313, 325, 329, 341, 352, 356, 363, 365, 372, 384, 406, 435, 435, 440, 458, 469, 478, 479, 489, 491, 493, 509, 513, 532, 542, 555, 567, 569, 598, 609, 622, 625, 670, 681, 685, 702, 738, 805, 823, 835, 869, 871], "permittivity_that_each_adds": [0.0, 0.45, 0.03, 0.0, 0.1, 0.01, 0.02, 0.38, 0.1, 0.02, 0.17, 0.0, 0.29, 0.16, 0.36, 0.04, 0.37, 0.43, 0.14, 0.28, 0.09, 0.6, 0.2, 0.44, 0.77, 1.44, 1.79, 0.08, 0.18, 0.24, 0.01, 0.02, 0.32, 0.01, 0.02, 0.49, 0.0, 0.08, 0.03, 0.08, 0.22, 0.09, 0.02, 0.01, 0.07, 0.19, 0.04, 0.66, 0.19, 0.08, 0.06, 0.05, 0.23, 0.01, 0.3, 0.07, 0.0, 0.02, 0.01, 0.07, 0.05, 0.25, 0.29, 0.0, 0.05, 0.0, 0.01, 0.0, 0.0], "other_optical_frequencies_cm-1": [], "highest_polar_longitudinal_frequency_cm-1": 878}, "structure": {"cell": {"a": 5.025, "b": 5.576, "c": 10.366, "beta": 117.93}, "sites": [["Mn", "2a", 0, 0.154, 0], ["Al", "2a", 0.4984, 0.1654, 0.5011], ["W", "2a", 0.2422, 0.3247, 0.7468], ["W", "2a", 0.7425, 0.3337, 0.2504], ["O", "2a", 0.18, 0.3817, 0.3576], ["O", "2a", 0.2572, 0.1042, 0.8785], ["O", "2a", 0.2841, 0.1396, 0.6025], ["O", "2a", 0.325, 0.39, 0.1391], ["O", "2a", 0.6905, 0.3798, 0.8511], ["O", "2a", 0.7023, 0.1459, 0.3844], ["O", "2a", 0.7521, 0.1069, 0.1235], ["O", "2a", 0.7977, 0.3865, 0.6263]], "relaxed_in": "r²SCAN+U (U = 1.7 eV on Mn and 3 eV on W)", "starting_structure": "a calculated one from the Materials Project"}, "ground_state": {"method": "r²SCAN+U", "program": "dft", "energy_above_hull_meV_per_atom": 66, "magnetic_order": "antiferromagnetic"}, "notes_on_the_results": {"notes": ["Of the 13.3 that the ions add to the mean permittivity, 1.79 comes from the vibration at 305 cm⁻¹ (kinetic energy 73% O and 15% Al) and 1.44 from that at 298 cm⁻¹ (50% O, 20% Al, 16% W and 14% Mn). The lowest vibration that adds 0.1 or more is at 101 cm⁻¹ (81% W), and adds 0.45. The polar vibrations' mean frequency, weighted by what each adds and taken over inverse squares, is 261 cm⁻¹.", "The lowest optical vibration's kinetic energy is 84% W and 13% O, and the highest one's 93% O.", "For comparison, the crystal was relaxed again and calculated wholly in PBEsol, with a U of 3.9 eV on Mn and 6.2 eV on W. Its volume there is 0.4% larger. Its gap on the k-mesh is then 1.85 eV. That gives a mean electronic permittivity of 5.41 and a static one of 18.6, with the lowest vibration at 95 cm⁻¹. That relaxation, and any run in PBEsol with phonons or Berry phases, count in this record's times, but not in its values.", "The remaining notes are on the crystal's structure and ground state.", "The ground state's band edges weren't searched for again with spin–orbit coupling, so its gap with that may be too wide."]}, "run_times": {"this_property": ["r²SCAN+U finite-difference Γ-point phonons with their ground state (48 atoms, 32 k-points, spin-polarised): 59 min on 16 vCPUs (Intel Xeon).", "r²SCAN+U single point with Berry-phase polarisation, 73 runs (48 atoms, 54 k-points, spin-polarised): 21 s to 3.9 min each on 16 vCPUs, summing to 2.6 h.", "HSE06 single point (48 atoms, 12 k-points, spin-polarised): 6.4 min on 16 vCPUs (AMD EPYC).", "HSE06 DFPT permittivity and Born charges with their ground state (48 atoms, 12 k-points, further k-points of its own for the field's response, spin-polarised): 21 min on 32 vCPUs (Intel Xeon).", "PBEsol+U single point, 3 runs (48 atoms, spin-polarised): from 10 s (24 k-points) to 2.1 min (105 k-points) on 16 vCPUs, summing to 2.7 min.", "PBEsol+U search for the lowest filling of the orbitals (48 atoms, 9 k-points, spin-polarised, light settings): 3.0 min on 16 vCPUs (Intel Xeon).", "PBEsol+U relaxation (48 atoms, 24 k-points, spin-polarised, 9 steps): 97 s on 16 vCPUs (Intel Xeon).", "PBEsol+U single point with band energies, 2 runs (48 atoms, 105 k-points, spin-polarised): 2.8 min (bands at 20 k-points) and 3.5 min (bands at 73 k-points) on 16 vCPUs (Intel Xeon).", "PBEsol+U DFPT Γ-point phonons, permittivity and Born charges with their ground state (48 atoms, 32 k-points, further k-points of its own for the field's response, spin-polarised): 15 min on 16 vCPUs (AMD EPYC).", "Together these used 77 vCPU-hours."]}}